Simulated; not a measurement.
{"formula": "Sr2Au6SiAs", "space_group": "Pmmn", "property": "relaxed structure and formation energy", "method": {"name": "r²SCAN", "program": "dft", "known_error": "On alloys and other crystals with few anions or none in our tests, it missed measured formation enthalpies by 0.05 eV per atom and volumes by 1.5% on average. Its competing phases and elements may have used any of our builds. Put on one zero, their energies agreed within 0.13 meV per atom in nine of ten, but about one magnetic run in fifty ended in another state."}, "notes": ["A learned potential took the relaxation's first steps, and DFT finished it. No distortion of lower symmetry was looked for, except any that an order of spins or orbitals brings, so the crystal may be unstable against one.", "The values with spin–orbit coupling rest on a further run, with no atom moved. All the others leave it out.", "The hull is built from a list of measured and predicted phases of these elements, in the same method. Most of those were relaxed by a learned potential and then loosely by DFT, which in a few left the potential's cell as it was.", "In our tests the cohesive energies of 22 transition metals missed by 0.4 eV per atom on average, and a compound carries its elements' errors in proportion.", "The states at the Fermi level are averaged over about 0.1 eV.", "A label such as Au1 counts that element's sites, in the structure's order.", "Our list of phases has no other structure of this formula, so none was compared."], "structure": {"origin_choice": 2, "cell": {"a": 7.034, "b": 8.782, "c": 7.389}, "sites": [["Sr", "4e", 0.25, 0.0126, 0.2468], ["Au", "4e", 0.25, 0.5057, 0.7344], ["Au", "4f", 0.0553, 0.25, 0.9076], ["Au", "4f", 0.5561, 0.25, 0.4638], ["Si", "2a", 0.25, 0.25, 0.5981], ["As", "2b", 0.25, 0.75, 0.9242]], "relaxed_in": "r²SCAN", "before_relaxation": {"source": "a calculated one from the Alexandria database", "space_group": "Pmmn", "origin_choice": 2, "cell": {"a": 7.144, "b": 8.955, "c": 7.307}, "sites": [["Sr", "4e", 0.25, 0.0146, 0.2421], ["Au", "4e", 0.25, 0.5049, 0.7312], ["Au", "4f", 0.0521, 0.25, 0.903], ["Au", "4f", 0.5575, 0.25, 0.4682], ["Si", "2a", 0.25, 0.25, 0.5955], ["As", "2b", 0.25, 0.75, 0.9192]]}}, "values": {"formation_energy_eV_per_atom": -0.547, "energy_above_hull_meV_per_atom": 77, "cohesive_energy_eV_per_atom": 3.71, "band_gap_eV": 0.0, "states_at_fermi_level_per_eV_per_atom": 0.38, "unenhanced_sommerfeld_coefficient_mJ_per_K2_per_mol_of_atoms": 0.89, "density_g_per_cm3": 10.62, "volume_Å3_per_atom": 22.82, "magnetic_order": "none", "formation_energy_with_spin_orbit_eV_per_atom": -0.552, "band_gap_with_spin_orbit_eV": 0.0, "states_at_fermi_level_with_spin_orbit_per_eV_per_atom": 0.37, "dimensions_of_bonding": 3, "is_polar": false, "nearest_neighbours_Å": {"Au–Si": 2.37, "Au–As": 2.48, "Sr–As": 3.32}, "neighbours": {"Sr": "1 As at 3.32 Å and 1 Si at 3.33 Å (As–Sr–Si 175°) [2 more As at 4.28 Å]", "Au1": "1 Si at 2.46 Å, 1 As at 2.56 Å (Si–Au–As 171°) and 4 Au at 2.93 Å", "Au2": "1 As at 2.48 Å, 1 Si at 2.67 Å and 3 Au (1 at 2.74 and 2 at 2.93 Å)", "Au3": "1 Si at 2.37 Å, 3 Au (1 at 2.73 and 2 at 2.93 Å) and 1 As at 3.17 Å", "Si": "6 Au (2 at 2.37, 2 at 2.46 and 2 at 2.67 Å) and 2 Sr at 3.33 Å", "As": "6 Au (2 at 2.48, 2 at 2.56 and 2 at 3.17 Å) and 2 Sr at 3.32 Å"}, "shortest_distances_of_other_pairs_Å": {"Sr–Au": 3.35}, "lowest_mixture_of_other_formulas": [{"formula": "SrAu3Si", "space_group": "P4/nmm", "share_of_atoms": 0.357, "formation_energy_eV_per_atom": -0.606, "structure_is_by_analogy": true}, {"formula": "SrAu5", "space_group": "P6/mmm", "share_of_atoms": 0.343, "formation_energy_eV_per_atom": -0.482, "structure_is_from": "the Materials Project"}, {"formula": "SrAuAs", "space_group": "P6_3/mmc", "share_of_atoms": 0.214, "formation_energy_eV_per_atom": -1.062, "structure_is_from": "the Materials Project"}, {"formula": "AuSiAs", "space_group": "Cc", "share_of_atoms": 0.086, "formation_energy_eV_per_atom": -0.175, "structure_is_from": "our own calculations"}], "energy_above_that_mixture_meV_per_atom": 77}, "notes_on_the_results": {"notes": ["The formation energy is relative to fcc Sr (ferromagnetic in r²SCAN, unlike the real metal; the moments lower that metal by about 8 meV per Sr atom), fcc Au, diamond Si and black As (not its usual form).", "No lower state came from starting with parallel spins."]}, "run_times": {"relaxation_and_ground_state": ["The learned potential PET-MAD, first guess at the structure, which DFT may not use (20 atoms): 15 s on 4 vCPUs (Intel Xeon).", "r²SCAN single point, 2 runs (20 atoms): 31 s (72 k-points, light settings) and 46 s (24 k-points, spin-polarised) on 4 vCPUs (Intel Xeon).", "r²SCAN single point, 3 runs (20 atoms): from 7 s (72 k-points, spin-polarised, light settings) to 30 s (200 k-points) on 16 vCPUs, summing to 61 s.", "r²SCAN relaxation (20 atoms, 96 k-points, 6 steps): 13 s on 16 vCPUs (AMD EPYC).", "r²SCAN single point with band energies (20 atoms, 96 k-points, bands at 116 k-points): 21 s on 16 vCPUs (AMD EPYC).", "r²SCAN single point with density of states (20 atoms, 54 k-points, 432-point k-mesh for the density of states): 41 s on 16 vCPUs (Intel Xeon).", "r²SCAN+SOC single point with density of states (20 atoms, 54 k-points, 432-point k-mesh for the density of states): 48 s on 16 vCPUs (AMD EPYC).", "Together these used 55 vCPU-minutes."]}}